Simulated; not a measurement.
{"material": "amorphous Ge₅₀Se₃₀Te₂₀", "family": "selector and phase-change alloys", "design": {"base": "Ge", "second": "Te", "second_percent": 20, "third": "Se", "third_percent": 30, "fourth": null, "fourth_percent": 0}, "nominal_atomic_percent": {"Ge": 50.0, "Se": 30.0, "Te": 20.0}, "method": "One cell of this glass, which learned potentials quenched from the melt and DFT then relaxed. One cell's values scatter about the glass's. The melts were cooled under a load, which was chosen to bring six trial glasses near their measured densities. So fast a quench leaves more disorder than a real glass has, and the composition may really crystallise or unmix. VASP then calculated the cells in r²SCAN+rVV10 at one k-point, without spin. A cell counts as relaxed if no force is over 0.15 eV/Å. A learned potential proposes how the ions follow a strain or a field, and directions in which it slides are pinned. That can leave one cell's modulus a fifth too high. The moduli are Voigt's averages, an upper bound. Neighbours are counted within 0.4 Å of the sum of their covalent radii but not across four-membered rings, and their means are over the atoms. The mean bond length averages each kind of bond's median. The formation energy is from the elements' crystals and molecules, whose runs had their own cutoff and k-meshes, with no correction. The electrons' responses are plain r²SCAN's. The spectrum is of independent electrons on a finer mesh, with the empty bands raised by HSE06's shift. Tauc's line is fitted where α is 100,000 to 400,000 per cm. The index is at 1550 nm, from that spectrum alone. The index leaves out the defects' absorption, below the Tauc gap or under 0.25 eV in r²SCAN. A nearly gapless cell's index can be a fifth from the others'.", "check_against_measurements": {"summary": "Against measurements on chalcogenide films and glasses, this method's mean error, and its root-mean-square error in a change, were: density 3% low and 4% (32 cases, and 1 with no value); Young's modulus 14% low and 20% (32 cases); index 7% high and 11% (18 cases); dielectric constant κ 4% high and 24% (8 cases, and 2 with no value); Tauc gap 22% low and 29% (27 cases). Over amorphous materials of all sorts, they were 1% high and 2% for 50 bond lengths, and 1% high and 13% for 53 coordination numbers. Between like materials the Tauc gap did no better than predicting no change. There were too few cases to judge dielectric constant κ. No formation energy or thermal conductivity was compared.", "properties": {"density": {"bar": "met", "least_change_taken_as_resolved": "10%"}, "Young's modulus": {"bar": "missed, with an error in a change of 20%, against a bar of 13% and 44% for predicting no change", "least_change_taken_as_resolved": "22%"}, "refractive index": {"bar": "missed, with an error in a change of 11%, against a bar of 3.5% and 22% for predicting no change", "least_change_taken_as_resolved": "13%"}, "mean bond length": {"bar": "missed, with an error in a change of 2.7% among films, against a bar of 2% and 22% for predicting no change", "least_change_taken_as_resolved": "4%"}, "mean coordination number": {"bar": "missed, with an error in a change of 13% (15% among films), against a bar of 10% and 69% for predicting no change", "least_change_taken_as_resolved": "17%"}}, "failed": {"Tauc gap, between like materials": "an error in a change of 29%, against a bar of 9% and 24% for predicting no change"}}, "atoms_in_the_cell": {"Ge": 50, "Se": 30, "Te": 20}, "density_g_per_cm3": 5.04, "youngs_modulus_gpa": 29.657, "mean_coordination": 3.0, "mean_bond_length_angstrom": 2.548, "formation_energy_ev_per_atom": -0.033, "bulk_modulus_gpa": 22.647, "shear_modulus_gpa": 11.569, "failures": [], "structure_from_the_learned_potential": {"cubic_cell_side_angstrom": 14.203, "positions_angstrom": {"Ge": [[5.51, 11.101, 9.688], [12.897, 11.749, 8.259], [13.738, 6.083, 10.744], [3.195, 4.678, 9.962], [10.099, 11.715, 6.237], [2.688, 8.758, 8.922], [0.048, 0.338, 6.247], [12.773, 11.61, 1.543], [0.613, 8.182, 7.609], [0.112, 4.143, 4.545], [3.919, 10.936, 11.645], [10.851, 6.361, 7.479], [8.776, 13.726, 10.432], [4.955, 11.973, 3.303], [6.933, 2.45, 12.44], [11.229, 4.987, 10.653], [10.784, 8.706, 0.409], [10.294, 2.782, 11.648], [1.867, 2.84, 3.448], [1.79, 9.826, 10.943], [7.379, 4.869, 9.338], [13.063, 4.929, 2.492], [0.378, 8.426, 0.15], [3.227, 5.207, 1.14], [7.78, 6.674, 12.719], [8.604, 6.014, 5.943], [4.399, 7.636, 10.342], [0.2, 6.387, 5.807], [5.036, 5.852, 8.798], [9.925, 11.929, 12.856], [3.759, 2.315, 10.455], [1.813, 13.516, 10.257], [5.5, 8.354, 6.075], [7.196, 13.247, 6.741], [5.533, 8.153, 3.392], [1.306, 13.134, 2.877], [6.32, 13.684, 4.467], [5.604, 1.028, 1.267], [13.498, 7.415, 2.197], [11.858, 0.914, 0.339], [9.461, 0.984, 4.195], [9.495, 4.848, 0.949], [11.854, 1.204, 3.254], [6.267, 8.515, 11.735], [1.724, 1.602, 7.79], [1.257, 2.408, 1.086], [1.106, 7.632, 12.099], [7.446, 5.086, 2.376], [7.717, 2.952, 3.998], [2.977, 9.18, 2.804]], "Se": [[13.908, 4.083, 0.354], [6.454, 10.279, 2.575], [12.101, 6.701, 5.362], [4.33, 10.155, 7.742], [5.545, 1.708, 3.842], [8.282, 13.37, 3.181], [1.673, 10.257, 1.008], [7.863, 13.276, 12.642], [3.677, 4.371, 3.408], [6.323, 4.781, 11.689], [8.082, 7.01, 3.673], [12.763, 14.094, 8.218], [7.461, 7.655, 7.312], [8.33, 2.087, 10.336], [1.144, 7.576, 3.745], [7.713, 10.982, 6.577], [3.052, 11.081, 4.424], [5.17, 9.932, 13.355], [2.367, 0.741, 4.377], [10.695, 10.994, 8.557], [7.474, 9.946, 10.216], [1.004, 5.126, 9.024], [4.156, 13.215, 1.398], [3.834, 2.718, 7.935], [10.807, 4.144, 2.844], [11.426, 4.146, 8.417], [3.186, 6.399, 12.105], [7.308, 3.936, 6.117], [9.158, 2.76, 13.879], [10.699, 12.875, 0.909]], "Te": [[3.51, 13.392, 12.216], [9.227, 6.815, 10.331], [12.57, 2.497, 5.586], [14.122, 11.725, 10.742], [9.501, 0.309, 6.832], [2.547, 13.217, 7.821], [8.579, 9.763, 14.053], [12.638, 9.724, 13.112], [0.323, 0.078, 0.385], [11.642, 9.241, 2.847], [11.681, 0.608, 11.74], [11.241, 6.281, 13.809], [3.607, 2.704, 14.104], [6.108, 13.649, 9.124], [14.185, 10.462, 6.395], [12.768, 8.049, 9.257], [1.039, 1.778, 10.451], [3.889, 6.343, 6.524], [12.874, 12.954, 4.05], [5.641, 6.445, 0.933]]}}, "structure_relaxed_by_dft": {"cubic_cell_side_angstrom": 14.125, "positions_angstrom": {"Ge": [[5.455, 11.077, 9.648], [12.864, 11.656, 8.327], [13.744, 5.758, 10.672], [3.157, 4.407, 9.248], [10.11, 11.756, 6.315], [2.697, 8.845, 8.897], [0.088, 0.245, 6.166], [12.687, 11.5, 1.488], [0.714, 8.137, 7.562], [0.227, 4.089, 4.498], [3.874, 10.89, 11.599], [10.857, 6.367, 7.539], [8.625, 13.607, 10.479], [4.9, 11.947, 3.33], [6.802, 2.432, 12.294], [11.138, 4.98, 10.711], [10.62, 8.644, 0.477], [10.182, 2.773, 11.644], [1.848, 2.702, 3.329], [1.756, 9.775, 10.95], [7.45, 4.937, 9.228], [13.097, 5.022, 2.513], [0.371, 8.409, 0.09], [3.119, 5.241, 1.038], [7.735, 6.689, 12.631], [8.691, 6.013, 5.833], [4.331, 7.524, 10.208], [0.513, 5.922, 6.328], [5.047, 5.831, 8.594], [9.709, 11.853, 12.8], [3.71, 2.36, 10.532], [1.798, 13.451, 10.307], [5.652, 8.435, 5.975], [7.113, 13.308, 6.789], [5.459, 8.155, 3.316], [1.331, 12.937, 2.866], [6.224, 13.67, 4.511], [5.543, 1.057, 1.25], [13.554, 7.494, 2.242], [11.774, 0.835, 0.284], [9.41, 1.122, 4.099], [9.518, 4.74, 0.987], [11.869, 1.189, 3.22], [6.182, 8.441, 11.581], [1.656, 1.567, 7.8], [1.198, 2.336, 0.987], [1.067, 7.521, 11.98], [7.463, 5.142, 2.341], [7.593, 3.02, 3.934], [2.929, 9.117, 2.682]], "Se": [[13.829, 4.108, 0.331], [6.403, 10.303, 2.562], [12.358, 6.353, 5.61], [4.374, 10.131, 7.648], [5.439, 1.751, 3.835], [8.191, 13.386, 3.183], [1.712, 10.243, 0.833], [7.723, 13.325, 12.753], [3.585, 4.341, 3.283], [6.292, 4.767, 11.575], [8.067, 7.086, 3.596], [12.652, 13.999, 8.087], [7.563, 7.636, 7.26], [8.258, 2.081, 10.256], [1.124, 7.892, 3.871], [7.704, 11.055, 6.59], [2.972, 11.01, 4.361], [5.11, 9.796, 13.265], [2.429, 0.629, 4.31], [10.635, 10.953, 8.626], [7.444, 9.96, 10.178], [0.748, 4.638, 8.492], [4.135, 13.158, 1.381], [3.899, 2.532, 7.788], [10.842, 4.204, 2.936], [11.232, 4.086, 8.482], [3.171, 6.359, 12.003], [7.164, 4.052, 6.002], [9.039, 2.667, 13.873], [10.605, 12.784, 0.933]], "Te": [[3.525, 13.348, 12.246], [9.228, 6.871, 10.351], [12.578, 2.46, 5.566], [13.999, 11.689, 10.838], [9.401, 0.47, 6.768], [2.431, 13.066, 7.851], [8.409, 9.691, 14.021], [12.442, 9.691, 13.074], [0.297, 14.095, 0.308], [11.539, 9.161, 2.884], [11.593, 0.591, 11.622], [11.168, 6.246, 13.767], [3.52, 2.74, 13.903], [5.994, 13.655, 9.181], [14.028, 10.313, 6.336], [12.86, 7.881, 9.294], [1.004, 1.8, 10.52], [3.973, 6.413, 6.291], [12.803, 12.824, 4.048], [5.608, 6.349, 0.865]]}}, "run_times": ["melt and quench on a learned NEP in LAMMPS, and an anneal on PET-MAD-S 1.6, 6 runs (100 atoms): 834 to 2,490 s each on 4 vCPUs (AMD EPYC, Intel Xeon).", "r²SCAN+rVV10 relaxation in VASP, 6 runs (100 atoms): 626 to 1,611 s each on 16 vCPUs (AMD EPYC, Intel Xeon).", "r²SCAN response to a field in VASP, with no result: 5,858 s on 16 vCPUs (AMD EPYC).", "r²SCAN+rVV10 elastic constants in VASP, 6 runs (100 atoms): 623 to 1,196 s each on 16 vCPUs (AMD EPYC, Intel Xeon).", "HSE06 levels in VASP, 4 runs (100 atoms): 124 to 260 s each on 16 vCPUs (AMD EPYC, Intel Xeon).", "r²SCAN optical spectrum in VASP, 4 runs (100 atoms): 311 to 820 s each on 16 vCPUs (AMD EPYC, Intel Xeon).", "r²SCAN response to a field in VASP, 3 runs (100 atoms): 1,450 to 3,812 s each on 16 vCPUs (AMD EPYC, Intel Xeon).", "r²SCAN+rVV10 force constants in VASP, 3 runs (100 atoms): 392 to 765 s each on 16 vCPUs (AMD EPYC, Intel Xeon)."]}